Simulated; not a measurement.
{"formula": "Na4Zr2TiO4(CO3)4", "space_group": "C2/c", "property": "band gap", "method": {"name": "HSE06, without phonons or spin–orbit coupling, but for the values that name the coupling", "program": "dft"}, "notes": ["Coordinates of k are in the reciprocal axes of the conventional cell."], "structure": {"cell": {"a": 10.206, "b": 6.632, "c": 17.799, "beta": 94.19}, "sites": [["Na", "8f", 0.0987, 0.0459, 0.0816], ["Na", "8f", 0.1285, 0.4266, 0.5675], ["Zr", "8f", 0.1919, 0.2949, 0.2481], ["Ti", "4e", 0, 0.79, 0.25], ["C", "8f", 0.0954, 0.3228, 0.385], ["C", "8f", 0.1505, 0.1611, 0.9002], ["O", "8f", 0.0209, 0.2906, 0.3229], ["O", "8f", 0.0383, 0.2108, 0.8655], ["O", "8f", 0.0497, 0.3481, 0.4471], ["O", "8f", 0.1355, -0.0134, 0.2401], ["O", "8f", 0.1364, 0.3968, 0.7361], ["O", "8f", 0.1548, 0.073, 0.9622], ["O", "8f", 0.2204, 0.3208, 0.3739], ["O", "8f", 0.2407, 0.2989, 0.1316]], "relaxed_in": "r²SCAN", "starting_structure": "a measured one from the Crystallography Open Database"}, "values": {"band_gap_eV": 5.02, "gap_type": "indirect", "valence_top_at": "Γ", "conduction_bottom_at": "zone-boundary point k = (0.5, 0.5, 0)", "least_direct_gap_eV": 5.13, "least_direct_gap_at": "zone-boundary point k = (0.5, 0.5, 0)", "band_gap_with_spin_orbit_eV": 5.02}, "ground_state": {"method": "r²SCAN", "program": "dft", "energy_above_hull_meV_per_atom": 0, "band_gap_eV": 3.74, "magnetic_order": "none"}, "notes_on_the_results": {"notes": ["Spin–orbit coupling doesn't change the gap in r²SCAN on this structure, and so is taken not to change HSE06's."], "on_the_method": {"known_error": "In our tests on 35 oxides of early transition metals to which it gave over 4 eV, HSE06's gap was always wider than the measured one, mostly an edge of absorption, by 1.0 eV on average."}}, "run_times": {"this_property": ["HSE06 single point with band energies (54 atoms, 9 k-points, bands at 8 k-points): 67 s on 16 vCPUs (AMD EPYC).", "r²SCAN+SOC single point with band energies (54 atoms, 16 k-points, with a search for the band edges over many further k-points): 36 s on 16 vCPUs (AMD EPYC).", "Together these used 27 vCPU-minutes.", "Of these, the runs added for a study of the band edges with spin–orbit coupling (methods run: r²SCAN+SOC) used 9.6 vCPU-minutes.", "A calculation may also rest on runs that weren't added for it."]}}